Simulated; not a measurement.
{"formula": "LiMn(SO4)F", "space_group": "P-1", "property": "band gap", "method": {"name": "HSE06, without phonons or spin–orbit coupling", "program": "dft"}, "notes": ["Whether the gap is direct is judged in the zone of the magnetic cell, which is twice as large as the crystal's primitive cell and folds its bands.", "Excitations within a partly filled d shell can absorb light far below this gap.", "The remaining notes are on the crystal's structure and ground state.", "r²SCAN+U can choose the wrong magnetic order, or give one to a crystal that really has none."], "values": {"band_gap_eV": 5.98, "gap_type": "indirect", "least_direct_gap_eV": 6.05, "sizes_of_the_largest_moments_within_atomic_spheres_μB": {"Mn": 4.22}}, "structure": {"cell": {"a": 5.193, "b": 5.613, "c": 7.421, "alpha": 106.43, "beta": 108.64, "gamma": 97.8}, "sites": [["Li", "2i", 0.2727, 0.638, 0.3067], ["Mn", "1a", 0, 0, 0], ["Mn", "1b", 0, 0, 0.5], ["S", "2i", 0.3239, 0.6368, 0.7489], ["O", "2i", 0.0888, 0.6423, 0.8216], ["O", "2i", 0.2828, 0.7656, 0.5959], ["O", "2i", 0.3297, 0.3675, 0.6509], ["O", "2i", 0.4068, 0.2378, 0.0806], ["F", "2i", 0.1327, 0.9059, 0.2599]], "relaxed_in": "r²SCAN+U (U = 1.7 eV on Mn)", "starting_structure": "a calculated one from the Materials Project"}, "ground_state": {"method": "r²SCAN+U", "program": "dft", "energy_above_hull_meV_per_atom": 9, "band_gap_eV": 4.84, "magnetic_order": "antiferromagnetic"}, "notes_on_the_results": {"on_the_method": {"known_error": "We have no test on such salts of divalent manganese, and in our tests on ten ionic halides without moments, to which it gave 4 to 6 eV, HSE06 was 1.1 to 2.6 eV narrower than the measured band gap."}}, "run_times": {"this_property": ["HSE06 single point with band energies (32 atoms, 18 k-points, bands at 6 k-points, spin-polarised): 86 s on 16 vCPUs (Intel Xeon)."]}}